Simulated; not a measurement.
{"formula": "AsTe2", "space_group": "C2/m", "property": "optical response and colour of a metal", "method": {"name": "r²SCAN+rVV10", "program": "dft", "known_error": "In our tests on 21 metals, its reflectance near 633 nm missed the measured one by 4 percentage points in the median, but by 19 to 28 in copper, TiN and AuAl₂, and in an earlier test by 38 in VN."}, "notes": ["The spectrum is that of independent particles, without local fields or spin–orbit coupling. The free electrons' damping isn't calculated, but taken as 0.1 eV. The transitions between bands are smeared by 0.1 eV, and their lifetimes, which would smooth peaks and dips, are left out.", "A reflectance is a flat surface's at normal incidence, and the colour is that of its mirror reflection in daylight. They and ε are means over polarisations. The film is free-standing and has that mean ε, and the sunlight is AM1.5G. The sphere is far smaller than the wavelength, and a value for a range is a mean over photon energy.", "Local fields would change ε most for light polarised perpendicular to its layers.", "The lowest plasmon is taken as the first energy at which ε₁ rises through zero with an ε₂ under 2, or under 5 if that zero is sharp. The strongest peak of energy loss can lie far higher. Over 8 eV ε₁ often grazes zero, so the plasmon can be many eV wide, and another zero could have counted. Its energy hasn't been tested against measurement."], "values": {"unscreened_plasma_energy_of_free_electrons_eV": 4.07, "least_unscreened_plasma_energy_over_polarisations_eV": 2.89, "polarisation_of_plasmon_and_onset": "in the direction in which the crystal conducts best", "lowest_plasmon_eV": 17.37, "interband_onset_eV": null, "reflectance_percent": {"450 nm": 66, "550 nm": 61, "633 nm": 61, "650 nm": 60}, "permittivity_at_633_nm": {"ε1": 9.8, "ε2": 37}, "interband_ε2": {"0.5 eV": 25, "0.75 eV": 12, "1 eV": 12, "1.25 eV": 16, "1.5 eV": 22, "2 eV": 36, "3 eV": 20, "5 eV": 3.8}, "colour_CIELAB": {"L*": 83, "a*": 0, "b*": -3, "C*": 3}, "sunlight_absorbed_by_an_opaque_piece_percent": 42, "daylight_through_a_10_nm_film_percent": 12, "width_of_hyperbolic_range_eV": 0.17, "absorption_of_a_small_sphere_in_water_um2_per_um3": {"400 to 700 nm": 8.9, "700 to 1350 nm": 3.7}, "mean_interband_ε2_from_800_to_2500_nm": 16}, "structure": {"cell": {"a": 15.045, "b": 4.037, "c": 5.909, "beta": 100}, "sites": [["As", "4i", 0.1812, 0, 0.2433], ["Te", "4i", 0.1803, 0, 0.705], ["Te", "4i", 0.4623, 0, 0.7715]], "relaxed_in": "r²SCAN+rVV10", "starting_structure": "a calculated one from the Alexandria database"}, "ground_state": {"method": "r²SCAN+rVV10", "program": "dft", "energy_above_hull_meV_per_atom": 58, "magnetic_order": "none"}, "notes_on_the_results": {"notes": ["The DFT code found the electrons' ground state again for the spectrum, with its own PAW datasets, at the structure that an earlier build had relaxed. The spectrum's ε₁ includes, at each photon energy, the part from the empty bands above those that are summed, and from the atoms' cores where their datasets allow that.", "The free electrons' plasma energy is 4.07 eV (5.2 perpendicular to the ab plane, 3.8 along b and 2.9 along a). The plasmon is given for light polarised in the direction in which the crystal conducts best. That polarisation's ε₁ first rises through zero at 1.13 eV, but with an ε₂ of 13 that is too damped to count as a plasmon. The lowest zero that is sharp, or has little loss, is the plasmon at 17.37 eV.", "Up to 8 eV, the mean ε₂ of the transitions between bands has a local peak of 37 at 2.0 eV. For light polarised in the direction in which the crystal conducts best, the ε₂ of the transitions between bands is already over 1 at 0.3 eV, the lowest energy that is looked at, so no onset is given. A clear window, in which it stays under 1 just above the plasmon, is looked for only where the plasmon lies under 5 eV.", "At 633 nm, by axis, ε is −3.9 + 37i perpendicular to the ab plane, 13 + 40i along b and 20 + 33i along a. Depending on the polarisation, the reflectance runs from 57 to 65%, a contrast of 8 points.", "Between 0.5 and 5 eV, a small sphere of it in water absorbs with its most prominent peak at 1.10 eV, where its cross-section for each volume is 5.0 μm² per μm³ and ε is −2.6 + 12i for the polarisation that absorbs most. By 5 eV that cross-section has risen further, to 123. The sphere's plasmon needs ε₁ near −3.5 and a small ε₂.", "From 0.82 eV to 0.99 eV the crystal is hyperbolic: ε₁ is negative for one polarisation and positive for another, and in both larger in size than ε₂. The loss matters least at 0.92 eV, where ε is −20 + 13i at 3° from c and 21 + 13i nearly perpendicular to the bc plane. Its lower end is set by the positive ε₁, and just beyond it ε is 14 + 14i nearly perpendicular to the bc plane. Its upper end is set by the negative ε₁, and just beyond it ε is −11 + 11i along c.", "The remaining notes are on the crystal's structure and ground state.", "Another structure of this formula, one built by analogy with a form of AsS₂, in space group P2_1, whose strongest bonds, judged by their lengths, form chains, lies 10 meV per atom below the crystal."]}, "run_times": {"this_property": ["r²SCAN+rVV10 single point with independent-particle optics (6 atoms, 360 k-points, 50 empty bands, k·p interpolation between 180 of the k-points): 84 s on 16 vCPUs (Intel Xeon)."]}}